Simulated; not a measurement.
{"formula": "Sc6Bi2As", "space_group": "P-62m", "property": "orbital make-up of the electronic states", "method": {"name": "r²SCAN, with Löwdin's projections of the states", "program": "our DFT code", "known_error": "In our tests on 61 crystals, our DFT code and VASP agreed within 0.05 eV on a centre and 1 point on a share nine times in ten, but another choice of orbitals often changes a share by 10 to 60% of itself, and typically moves a centre by 0.1 eV, or by 0.3 for an early metal's d and 0.7 for a metal's p."}, "notes": ["Our DFT code projects the states on free atoms' orbitals, made orthogonal by Löwdin's method, and our own script averages over energy, so counts and shares are approximate.", "A shell's centre is the mean energy of the middle 80% of its filled states, over all its element's atoms, and its marks are the means around their 10% and 90% points. Its count includes its share of the bonds, so a formally empty shell has one too.", "Energies are from the Fermi level, and states are counted down to −17 eV. A shell may have gaps between its marks, so its centre is a mean and needn't be a level. Weight in a distant band can pull a mark far out, and the centre too.", "Densities of states are of both spins, and are converged to about 5%, except beside narrow peaks and in dips. Those at the Fermi level are averaged over about 0.1 eV, so beside a steep edge they take in its tail.", "The rest of the states lies in shells that aren't named, such as most elements' outer s, or in no orbital, as between the atoms. Most metals' empty p shells aren't projected on, so their neighbours' counts and shares take in part of that weight.", "The d shell of Sc is wide enough to take in part of the neighbours' states, so its weight in the filled states and at the Fermi level can be too high.", "These states are calculated without spin–orbit coupling, which would split Bi 6p."], "caution": "The crystal's structure or ground state is in some doubt; see the notes after the results.", "values": {"filled_shells": {"Sc 3d": {"electrons_per_atom": 2.0, "centre_eV": -1.31, "lower_mark_eV": -4.9, "upper_mark_eV": -0.2}, "Bi 6s": {"electrons_per_atom": 1.6, "centre_eV": -11.47, "lower_mark_eV": -11.9, "upper_mark_eV": -10.2}, "Bi 6p": {"electrons_per_atom": 3.9, "centre_eV": -3.12, "lower_mark_eV": -4.6, "upper_mark_eV": -1.7}, "As 4s": {"electrons_per_atom": 1.5, "centre_eV": -11.71, "lower_mark_eV": -12.0, "upper_mark_eV": -10.9}, "As 4p": {"electrons_per_atom": 4.0, "centre_eV": -3.8, "lower_mark_eV": -4.9, "upper_mark_eV": -2.9}}, "states_at_the_fermi_level_per_eV_per_atom": 0.55, "mean_states_per_eV_per_atom_in_ranges_from_the_fermi_level": {"−1.5 to 0 eV": 0.72, "−0.3 to 0 eV": 0.99, "0 to 0.3 eV": 0.72, "0 to 1.5 eV": 0.87}, "shares_at_the_fermi_level_percent": {"Sc 3d": 82, "Bi 6p": 4, "As 4p": 1, "the rest": 13}, "states_at_the_fermi_level_per_eV_per_atom_of_its_element": {"Sc 3d": 0.68, "Bi 6s": 0.012, "Bi 6p": 0.087, "As 4s": 0.012, "As 4p": 0.04}}, "structure": {"cell": {"a": 7.714, "c": 4}, "sites": [["Sc", "3f", 0.2425, 0, 0], ["Sc", "3g", 0.6107, 0, 0.5], ["Bi", "2c", "1/3", "2/3", 0], ["As", "1b", 0, 0, 0.5]], "relaxed_in": "r²SCAN", "starting_structure": "a calculated one from the Alexandria database"}, "ground_state": {"method": "r²SCAN", "program": "our DFT code", "energy_above_hull_meV_per_atom": 20, "magnetic_order": "antiferromagnetic"}, "notes_on_the_results": {"notes": ["Within 1.5 eV of the Fermi level the density of states, per eV and atom and averaged over about 0.1 eV, is highest (1.84) at −0.45 eV. It stays above half of that from −0.68 to −0.12 eV. Within 1.5 eV of the Fermi level it is lowest (0.096) at −1.00 eV.", "The remaining notes are on the crystal's structure and ground state.", "DFT often gives a metal weak moments that the real one lacks, so this one's may not be real."]}, "run_times": {"this_property": ["Our DFT code, r²SCAN single point with density of states (18 atoms, 180 k-points, 800-point k-mesh for the density of states, spin-polarised): 3.2 min on 16 vCPUs (AMD EPYC)."]}}